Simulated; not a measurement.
{"formula": "ZnTiN2", "space_group": "Pna2_1", "property": "relaxed structure and formation energy", "method": {"name": "r²SCAN", "program": "dft", "known_error": "On compounds other than oxides and halides in our tests, it missed measured formation enthalpies by 0.06 eV per atom and volumes by 1.6% on average. Its competing phases and elements may have used any of our builds. Put on one zero, their energies agreed within 0.13 meV per atom in nine of ten, but about one magnetic run in fifty ended in another state."}, "notes": ["A learned potential took the relaxation's first steps, and DFT finished it. No distortion of lower symmetry was looked for, except any that an order of spins or orbitals brings, so the crystal may be unstable against one.", "The hull is built from a list of measured and predicted phases of these elements, in the same method. Most of those were relaxed by a learned potential and then loosely by DFT, which in a few left the potential's cell as it was.", "In our tests the cohesive energies of 22 transition metals missed by 0.4 eV per atom on average, and a compound carries its elements' errors in proportion.", "A label such as N1 counts that element's sites, in the structure's order.", "The formation energy is relative to hcp Zn, ω-Ti (lower in r²SCAN than its usual form) and N₂ molecules.", "The relaxed crystal is itself among the listed phases, one from the Materials Project.", "The gap in r²SCAN is typically 20 to 30% too narrow, by our tests."], "structure": {"cell": {"a": 5.653, "b": 6.525, "c": 5.189}, "sites": [["Zn", "4a", 0.0867, 0.124, 0], ["Ti", "4a", 0.0835, 0.6258, 0.0008], ["N", "4a", 0.0709, 0.6147, 0.6301], ["N", "4a", 0.0896, 0.1349, 0.6058]], "relaxed_in": "r²SCAN", "before_relaxation": {"source": "a calculated one from the Materials Project", "space_group": "Pna2_1", "cell": {"a": 5.661, "b": 6.53, "c": 5.206}, "sites": [["Zn", "4a", 0.0864, 0.1243, 0], ["Ti", "4a", 0.0829, 0.6258, 0.0016], ["N", "4a", 0.0715, 0.6148, 0.6312], ["N", "4a", 0.0901, 0.1344, 0.607]]}}, "values": {"formation_energy_eV_per_atom": -1.064, "energy_above_hull_meV_per_atom": 0, "cohesive_energy_eV_per_atom": 5.0, "band_gap_eV": 2.69, "gap_is_direct": false, "least_direct_gap_eV": 3.06, "density_g_per_cm3": 4.9, "volume_Å3_per_atom": 11.96, "magnetic_order": "none", "dimensions_of_bonding": 3, "is_polar": true, "nearest_neighbours_Å": {"Ti–N": 1.92, "Zn–N": 2.04}, "neighbours": {"Zn": "4 N (2 at 2.04 and 2 at 2.05 Å) [ZnN₄ tetrahedron]", "Ti": "4 N (2 at 1.92 and 2 at 1.93 Å), 8 Zn at 3.19 to 3.28 Å and 4 Ti (2 at 3.21 and 2 at 3.26 Å) [TiN₄ tetrahedron]", "N1": "2 Ti at 1.92 and 1.93 Å and 2 Zn at 2.04 and 2.05 Å", "N2": "2 Ti at 1.92 and 1.93 Å and 2 Zn at 2.04 and 2.05 Å"}, "shortest_distances_of_other_pairs_Å": {"Zn–Zn": 3.21}, "lowest_mixture_of_other_formulas": [{"formula": "Ti8N9", "space_group": "P-1", "share_of_atoms": 0.531, "formation_energy_eV_per_atom": -1.872, "structure_is_from": "our own calculations"}, {"formula": "Zn3N2", "space_group": "Ia-3", "share_of_atoms": 0.417, "formation_energy_eV_per_atom": -0.029, "structure_is_from": "the Materials Project"}, {"formula": "N2", "space_group": "Pa-3", "share_of_atoms": 0.052, "formation_energy_eV_per_atom": -0.016, "structure_is_from": "the Materials Project"}], "energy_above_that_mixture_meV_per_atom": -57}, "notes_on_the_results": {"notes": ["Through its 4 N, Zn shares corners with 4 Zn (Zn–N–Zn 104 to 106°) and 8 Ti. Through its 4 N, Ti shares corners with 8 Zn and 4 Ti (Ti–N–Ti 113 to 116°).", "Only estimates put some other structures of this formula higher, so one may still be lower. They rest partly on a stored DFT result in the DFT code's r²SCAN, and partly on a structure that a learned potential relaxed, and DFT didn't. The nearest are in space groups P3m1 and R-3m, and are estimated to lie about 45 and 100 meV per atom higher.", "No moments survive from a start with parallel spins.", "The band gap is indirect, from a point near k = (0.11, 0.5, 0.44) to a point near k = (0.2, 0, 0). The least direct gap lies at a point near k = (0, 0.3, 0.43). Here k is in the reciprocal axes of the conventional cell."]}, "run_times": {"relaxation_and_ground_state": ["The learned potential PET-MAD, first guess at the structure, which DFT may not use (16 atoms): 10 s on 4 vCPUs (AMD EPYC).", "r²SCAN single point, 2 runs (16 atoms): 17 s (48 k-points, spin-polarised) and 19 s (200 k-points) on 4 vCPUs.", "r²SCAN relaxation (16 atoms, 48 k-points, 5 steps): 15 s on 4 vCPUs (Intel Xeon 6975P-C).", "r²SCAN single point with band energies, 5 runs (16 atoms, 48 k-points): from 13 s (bands at 18 k-points) to 21 s (bands at 39 k-points) on 4 vCPUs (AMD EPYC), summing to 81 s.", "Together these used 9.5 vCPU-minutes."]}}